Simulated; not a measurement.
{"material": "amorphous SiO₂/largely crystalline HfO₂ with an oxide layer of B, at 10.9×10¹⁴ cations/cm²", "family": "thinner and thicker dipole layers between amorphous silica and largely crystalline hafnia", "design": {"dopant": "B", "codopant": null, "share": 50, "cations": 12}, "added_cations_1e14_per_cm2": {"B": 10.88}, "method": "Learned potentials made this structure. NEP89 quenched the two films, and PET-MAD relaxed them, and then, with every mass set to 25 u, melted the middle of the stack at 5000 K, held it at 3200 K for 4.5 ps, cooled it to 1400 K in 9 ps and then to 100 K, and relaxed it. r²SCAN at 500 eV (PAW, Γ point, dipole correction) then relaxed it for up to 12 steps, towards 0.12 eV/Å. Atoms tagged 0 stayed where the potentials put them, and those tagged 2 moved as one body. The undoped stacks' and crystalline oxides' values were calculated beforehand in the DFT code, with the same PAW files. A threshold shift is the vacuum step of a blank, which is the same stack with a layer of HfO₂, less this stack's. The blank's layer has as many cations as this one. What HSE06 adds to the blank is taken from a blank with eight. No cell was tested for whether bonds still join the silica to the hafnia.", "check_against_measurements": "At this dose the method failed its check. With La, Al and Y, mean shifts from the blank were 0.37 V off, where predicting no shift gives 0.29, though the three came out in the measured order. From the stack with no layer, which wasn't the check's zero, they were 0.20 V off. The measured values were interpolated or scaled from other doses, and the other elements and quantities are unchecked at this one. No measured shift was compared for B.", "limits": "There is no silicon channel, gate metal or fixed charge, and the layer was put at the interface by hand. The potentials have no explicit long-range electrostatics. PET-MAD's energies favour large dipoles more than r²SCAN's do, so it probably exaggerates differences between layers. The slab's free faces can set its gap. The melt's height is fixed by an assumed volume for each oxide, which the added thickness mostly repeats.", "note": "This is one small glass. Its step scatters from glass to glass by 0.6 to 1.2 V, depending on the layer, so only the mean of many is a prediction. A state's shares are as the DFT code divides it among the atoms, and another division would give other shares.", "zero_of_the_shifts": "The blank only adds HfO₂ to HfO₂, which should shift nothing, yet its vacuum step lies 0.41 ± 0.05 V from that of the stack with no layer, for an unknown cause. So the zero of these shifts is unsure by about that much, and those from the blank were mostly more negative than the measured ones. This layer's mean shift is negative from the blank and positive from the stack with no layer, so the calculation doesn't show which way it moves a threshold.", "threshold_shift_of_all_cells_V": {"mean": -0.184, "standard_error": 0.105, "cells": 127, "mean_from_the_stack_with_no_layer": 0.22}, "r2SCAN": {"vacuum_step_hafnia_less_silica_eV": -2.238, "slab_gap_eV": 3.837, "highest_filled_state_shares": {"O": 0.94, "Si": 0.01, "Hf": 0.01, "B": 0.04}, "lowest_empty_state_shares": {"O": 0.4, "Si": 0.0, "Hf": 0.6, "B": 0.0}, "threshold_shift_V": 0.462, "largest_force_left_eV_per_angstrom": 0.668, "dopants": {"B": {"effective_coordination_number": 3.12, "oxygen_bond_angstrom": 1.387, "share_of_its_oxygens_on_Si": 0.31, "share_of_its_oxygens_on_Hf": 0.45}}, "Si_O_Si_bridges": 42, "oxygens_on_one_Si": 12, "O_O_bonds": 0}, "structure_from_the_learned_potentials": {"cell_angstrom": [10.5, 10.5, 30.0], "elements": "O Si O Si O O O O O O Si O Si O O O O Si O Si O O O Si O O Si O O O O Si Si Si O O Si O Si O O O O O O O Si Si Si O Si O Si Si O Si O O O O Si O Si Si O O O O O O Si O O Hf O O O O O O O Hf O O Hf O O Hf Hf Hf Hf O O O O O Hf O O O O O Hf O Hf Hf Hf O Hf O Hf Hf O O O Hf O Hf Hf O O O O Hf O O O O O O Hf O O Hf O O Hf O O Hf Hf O O O B O O O B O B O B O B O O O O O B B B B B O O B O O O B O O", "tags": "100011000101101101011011100110011111000111001110001001111000010000000100112112122211122211122211212112212121122112112112212212222112221121122211111111111111111111111111111111", "positions_angstrom": [[1.172, 2.758, 10.661], [8.499, 0.38, 6.653], [6.005, 5.307, 8.245], [9.253, 5.872, 7.188], [5.027, 1.941, 12.167], [6.55, 4.217, 10.545], [2.183, 1.842, 8.433], [8.112, 10.235, 8.096], [0.698, 2.908, 6.513], [6.338, 8.982, 9.587], [9.8, 2.844, 7.36], [10.012, 5.732, 10.922], [0.969, 1.674, 9.51], [5.594, 0.103, 7.626], [2.681, 2.116, 12.711], [7.876, 1.781, 12.071], [1.512, 9.627, 8.102], [6.459, 7.755, 10.618], [10.091, 1.973, 8.697], [9.401, 6.983, 10.061], [4.296, 4.272, 9.946], [7.318, 10.379, 5.641], [6.473, 1.022, 9.989], [5.188, 5.169, 11.007], [6.286, 10.281, 12.34], [7.854, 5.862, 6.355], [1.434, 7.113, 6.338], [9.468, 10.085, 11.98], [2.834, 8.228, 10.091], [1.994, 0.681, 6.073], [9.397, 4.352, 7.726], [0.28, 9.568, 11.188], [9.089, 0.952, 12.805], [1.224, 2.665, 12.272], [1.722, 6.5, 11.871], [5.34, 6.645, 10.334], [5.011, 2.874, 6.438], [5.503, 6.865, 6.137], [4.252, 7.87, 6.145], [7.942, 7.179, 10.653], [1.525, 9.099, 12.144], [0.839, 0.268, 10.274], [9.069, 6.907, 8.451], [4.816, 9.271, 5.429], [10.334, 8.292, 10.291], [4.838, 5.484, 12.552], [9.848, 3.191, 16.486], [2.5, 8.381, 8.494], [2.096, 2.129, 6.829], [8.59, 2.023, 6.63], [2.517, 7.876, 11.689], [5.71, 4.23, 5.857], [5.738, 3.947, 9.121], [0.432, 5.621, 12.285], [7.244, 8.979, 14.081], [6.404, 1.207, 11.631], [1.034, 4.187, 12.704], [1.685, 7.072, 7.958], [0.053, 6.23, 6.22], [9.991, 10.393, 6.347], [1.025, 9.971, 6.572], [9.921, 1.648, 16.002], [6.66, 10.376, 8.808], [6.28, 5.552, 6.644], [3.852, 8.416, 7.612], [5.303, 1.534, 5.556], [3.381, 3.003, 6.404], [5.571, 2.79, 7.982], [1.128, 8.597, 5.744], [10.474, 1.799, 12.868], [5.718, 0.02, 6.003], [2.946, 6.941, 5.653], [1.236, 2.758, 20.697], [7.789, 4.116, 18.989], [6.395, 9.316, 22.751], [4.109, 6.482, 16.338], [1.104, 5.595, 20.878], [6.392, 4.069, 22.752], [6.46, 6.998, 16.587], [8.145, 3.743, 24.563], [8.145, 8.995, 24.564], [4.643, 5.184, 23.046], [3.78, 7.689, 12.721], [7.952, 5.542, 20.797], [6.282, 9.301, 17.552], [9.893, 9.318, 22.747], [1.151, 1.301, 24.51], [8.143, 10.432, 23.037], [0.782, 0.912, 17.161], [2.736, 1.286, 20.382], [1.383, 4.201, 19.102], [9.897, 1.343, 22.556], [4.645, 1.301, 24.51], [2.891, 4.07, 22.753], [4.271, 0.586, 16.565], [8.422, 0.23, 20.918], [4.645, 10.431, 23.038], [4.511, 7.9, 20.595], [1.142, 3.741, 24.571], [10.166, 6.042, 13.658], [7.477, 9.989, 16.147], [6.394, 6.594, 22.561], [2.893, 7.847, 24.142], [9.081, 8.068, 20.144], [2.893, 2.594, 24.138], [4.564, 4.211, 18.88], [9.894, 2.597, 24.138], [2.636, 0.456, 18.407], [10.058, 9.724, 19.94], [1.139, 8.994, 24.565], [1.144, 5.182, 23.045], [9.741, 6.262, 19.972], [0.326, 9.454, 17.972], [2.896, 1.347, 22.55], [1.735, 7.623, 17.31], [2.792, 6.95, 20.475], [4.64, 3.741, 24.566], [6.112, 6.752, 20.503], [6.539, 1.267, 20.346], [9.897, 4.066, 22.752], [8.137, 1.304, 24.508], [4.8, 5.251, 20.893], [1.15, 6.554, 24.514], [1.142, 10.434, 23.037], [6.79, 0.128, 18.813], [2.898, 6.597, 22.558], [2.892, 9.322, 22.756], [9.893, 6.593, 22.561], [8.146, 6.553, 24.516], [4.18, 1.247, 14.32], [9.805, 2.189, 20.657], [6.392, 1.344, 22.552], [4.645, 8.991, 24.564], [6.395, 7.845, 24.142], [4.613, 0.628, 20.823], [2.136, 0.915, 15.681], [9.894, 7.849, 24.14], [10.068, 1.088, 19.012], [6.037, 2.874, 19.122], [6.392, 2.596, 24.136], [8.146, 5.183, 23.043], [4.644, 6.551, 24.52], [1.13, 0.05, 20.945], [2.07, 5.275, 16.731], [10.299, 5.61, 14.981], [6.263, 7.998, 12.209], [8.524, 0.478, 14.236], [6.788, 7.787, 18.789], [3.476, 0.955, 15.472], [8.31, 6.042, 18.175], [1.089, 6.337, 17.003], [0.708, 3.027, 17.523], [4.677, 6.732, 13.205], [6.134, 5.555, 18.662], [3.717, 10.442, 17.674], [1.319, 8.164, 19.637], [7.91, 2.788, 20.639], [4.33, 9.302, 18.01], [5.352, 6.858, 14.412], [4.158, 4.223, 16.964], [3.956, 1.763, 13.06], [3.423, 5.333, 16.632], [7.762, 10.018, 14.832], [6.629, 9.103, 12.898], [7.002, 6.59, 17.949], [3.136, 2.912, 19.278], [2.999, 5.565, 19.121], [5.329, 6.718, 15.769], [0.421, 5.878, 18.297], [8.492, 3.382, 17.335], [0.192, 6.498, 15.908], [1.183, 8.383, 18.236], [9.804, 4.058, 19.666], [10.022, 4.284, 15.315]]}, "structure_after_r2SCAN": {"cell_angstrom": [10.5, 10.5, 30.0], "elements": "O Si O Si O O O O O O Si O Si O O O O Si O Si O O O Si O O Si O O O O Si Si Si O O Si O Si O O O O O O O Si Si Si O Si O Si Si O Si O O O O Si O Si Si O O O O O O Si O O Hf O O O O O O O Hf O O Hf O O Hf Hf Hf Hf O O O O O Hf O O O O O Hf O Hf Hf Hf O Hf O Hf Hf O O O Hf O Hf Hf O O O O Hf O O O O O O Hf O O Hf O O Hf O O Hf Hf O O O B O O O B O B O B O B O O O O O B B B B B O O B O O O B O O", "tags": "100011000101101101011011100110011111000111001110001001111000010000000100112112122211122211122211212112212121122112112112212212222112221121122211111111111111111111111111111111", "positions_angstrom": [[1.09, 2.953, 10.564], [8.499, 0.38, 6.653], [6.005, 5.307, 8.245], [9.253, 5.872, 7.188], [5.059, 2.265, 12.02], [6.567, 4.206, 10.534], [2.183, 1.842, 8.433], [8.112, 10.235, 8.096], [0.698, 2.908, 6.513], [6.344, 8.978, 9.55], [9.8, 2.844, 7.36], [10.087, 5.805, 10.747], [0.976, 1.749, 9.511], [5.594, 0.103, 7.626], [2.698, 2.437, 12.49], [7.88, 1.811, 12.062], [1.512, 9.627, 8.102], [6.518, 7.82, 10.64], [10.091, 1.973, 8.697], [9.422, 7.09, 10.014], [4.305, 4.324, 9.924], [7.318, 10.379, 5.641], [6.482, 1.03, 9.986], [5.219, 5.177, 10.99], [6.021, 10.533, 12.433], [7.854, 5.862, 6.355], [1.434, 7.113, 6.338], [9.522, 10.191, 11.966], [2.931, 8.348, 10.051], [1.994, 0.681, 6.073], [9.397, 4.352, 7.726], [0.317, 9.638, 11.168], [9.17, 1.075, 12.76], [1.189, 2.903, 12.171], [1.917, 6.45, 11.538], [5.437, 6.669, 10.394], [5.011, 2.874, 6.438], [5.503, 6.865, 6.137], [4.252, 7.87, 6.145], [8.009, 7.273, 10.71], [1.529, 9.054, 12.1], [0.939, 0.375, 10.342], [9.069, 6.907, 8.451], [4.816, 9.271, 5.429], [10.339, 8.418, 10.209], [4.783, 5.468, 12.516], [9.528, 4.336, 16.159], [2.5, 8.381, 8.494], [2.096, 2.129, 6.829], [8.59, 2.023, 6.63], [2.578, 7.912, 11.59], [5.71, 4.23, 5.857], [5.738, 3.947, 9.121], [0.532, 5.822, 12.07], [7.227, 9.336, 14.033], [6.373, 1.358, 11.598], [0.895, 4.389, 12.69], [1.685, 7.072, 7.958], [0.053, 6.23, 6.22], [9.991, 10.393, 6.347], [1.025, 9.971, 6.572], [9.636, 2.815, 15.612], [6.66, 10.376, 8.808], [6.28, 5.552, 6.644], [3.852, 8.416, 7.612], [5.303, 1.534, 5.556], [3.381, 3.003, 6.404], [5.571, 2.79, 7.982], [1.128, 8.597, 5.744], [10.525, 1.957, 12.778], [5.718, 0.02, 6.003], [2.946, 6.941, 5.653], [1.0, 4.088, 20.293], [7.539, 5.351, 18.65], [6.136, 10.657, 22.361], [3.896, 7.78, 15.891], [0.867, 6.939, 20.47], [6.134, 5.41, 22.362], [6.28, 7.916, 16.239], [7.886, 5.084, 24.173], [7.886, 10.335, 24.174], [4.384, 6.524, 22.656], [3.797, 7.711, 12.655], [7.722, 6.822, 20.463], [5.759, 10.516, 17.256], [9.635, 10.658, 22.358], [0.892, 2.642, 24.121], [7.884, 11.773, 22.648], [0.515, 2.107, 16.77], [2.458, 2.609, 20.009], [1.123, 5.507, 18.644], [9.638, 2.683, 22.166], [4.386, 2.642, 24.12], [2.632, 5.411, 22.363], [4.043, 1.348, 16.469], [8.155, 1.517, 20.512], [4.386, 11.772, 22.648], [4.304, 9.146, 20.376], [0.883, 5.082, 24.181], [10.396, 6.738, 13.224], [7.092, 10.737, 15.882], [6.135, 7.934, 22.171], [2.634, 9.188, 23.752], [8.763, 9.353, 19.742], [2.634, 3.935, 23.748], [4.307, 5.475, 18.538], [9.635, 3.937, 23.749], [2.277, 1.607, 18.148], [9.767, 10.994, 19.537], [0.881, 10.335, 24.175], [0.885, 6.522, 22.655], [9.478, 7.56, 19.578], [-0.01, 10.689, 17.543], [2.638, 2.688, 22.16], [1.418, 8.903, 16.856], [2.554, 8.282, 20.062], [4.381, 5.082, 24.176], [5.875, 8.008, 20.129], [6.274, 2.539, 19.968], [9.638, 5.407, 22.362], [7.878, 2.645, 24.118], [4.54, 6.516, 20.52], [0.891, 7.894, 24.124], [0.884, 11.774, 22.647], [6.373, 1.339, 18.448], [2.64, 7.938, 22.168], [2.634, 10.662, 22.366], [9.635, 7.934, 22.171], [7.887, 7.894, 24.126], [4.206, 2.002, 14.253], [9.59, 3.466, 20.248], [6.133, 2.684, 22.162], [4.386, 10.332, 24.174], [6.136, 9.186, 23.753], [4.34, 1.951, 20.453], [2.037, 1.996, 15.442], [9.635, 9.19, 23.75], [9.806, 2.345, 18.598], [5.766, 4.121, 18.786], [6.133, 3.937, 23.746], [7.887, 6.524, 22.653], [4.385, 7.891, 24.13], [0.82, 1.389, 20.559], [1.851, 6.538, 16.387], [10.195, 6.636, 14.587], [6.308, 8.247, 12.172], [8.752, 0.67, 14.27], [6.441, 8.996, 18.366], [3.369, 1.831, 15.315], [8.088, 7.283, 17.88], [0.827, 7.593, 16.567], [0.429, 4.227, 17.133], [4.64, 6.724, 13.13], [5.922, 6.746, 18.359], [3.296, 11.365, 17.592], [1.008, 9.442, 19.208], [7.686, 4.048, 20.264], [3.8, 10.227, 18.032], [5.369, 6.882, 14.275], [3.969, 5.562, 16.616], [3.982, 2.231, 12.899], [3.2, 6.653, 16.265], [7.695, 10.43, 14.728], [6.551, 9.366, 12.879], [6.767, 7.774, 17.583], [2.857, 4.157, 18.798], [2.772, 6.87, 18.74], [5.205, 7.514, 15.483], [0.157, 7.153, 17.866], [8.186, 4.515, 17.024], [-0.013, 7.656, 15.422], [0.866, 9.632, 17.805], [9.573, 5.341, 19.274], [9.686, 5.439, 15.031]]}, "run_times": ["melt and quench of 2 cells with the learned potential PET-MAD, 64 runs (174 atoms): 2,327 to 4,877 s each on 4 vCPUs (AMD EPYC, Intel Xeon).", "r²SCAN relaxation, 128 runs (174 atoms): 106 to 581 s each on 16 vCPUs (AMD EPYC, Intel Xeon).", "HSE06 single point, 4 runs (174 atoms): 406 to 969 s each on 16 vCPUs (AMD EPYC, Intel Xeon)."]}